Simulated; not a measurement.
{"film": "amorphous Ga–Zn oxide (Ga:Zn = 1:1)", "defect": "none", "method": "Plane-wave PAW DFT in VASP 6.6.1, with the potentials In_d, Ga_d_GW, Zn, O and H, at 450 eV, in a periodic amorphous cell of about 72 metal atoms, made self-consistent at the one k-point (¼, ¼, ¼). Each run begins with a rough one in PBEsol, which in a charged cell gives a BRMIX warning, as it starts from neutral atoms. Every run is a single point at a structure that r²SCAN relaxed in our DFT code, in a cell that a learned potential had quenched. r²SCAN and LAK are meta-GGAs, and HSE06 is a screened hybrid. A shift is a core electron's binding energy, as XPS sees it, less its element's mean in the perfect cell. An initial-state shift has no hole, and is that of the depth of r²SCAN's 1s level, for the metals too. A shift with the hole comes from the cost in total energy of taking an electron from one atom's O 1s, In 3d, Ga 2p or Zn 2p shell and out of the cell, while the valence electrons relax, without spin, and the atoms and the other core electrons are held. That cost less the 1s level's depth is set against its mean over eight O, or two atoms of that metal, drawn at random from the perfect cell, and the difference is added to the initial-state shift. So a cell's drawn atoms of one element have the same mean shift in every method, and the methods' agreement on the metals is partly by construction. The crystals were relaxed in r²SCAN in VASP, and then run likewise. In, Ga and Zn count as bonded to O within 2.65, 2.35 and 2.5 Å, and to H within 2.45, 2.2 and 2.25, and H to O within 1.3.", "film's_making": "The film is modelled by 8 cubic, periodic and stoichiometric cells of 162 atoms, with no surface and no hydrogen of their own. A learned potential cooled each from a melt, at 10 K/ps from 1,900 to 700 K, at no pressure. r²SCAN relaxed the cells to zero pressure, though a cube keeps a shear stress of about 1 GPa, and aged them: it put a vacancy (neutral, and +2) or a proton at each O, or a hydride beside each metal atom, relaxed, undid that and relaxed again, and kept any form that was over 0.04 eV lower with no O–O or metal–metal bond. A wider search can still find lower ones. A sputtered or ALD film isn't made so, and its structure may differ.", "known_errors": "An initial-state shift can have the wrong sign beside a defect: in our first 450 or so defects, r²SCAN's hole added 0.4 to 1.0 eV at a hydroxyl, and took 0.3 to 1.0 eV from a metal with trapped electrons, 0.2 ± 0.1 from a hydride's metal and 0.1 ± 0.2 from an O beside a vacancy. Beside a charged defect that was alone, with no free carriers, the shifts would be roughly 0.2 eV higher for each positive charge and lower for each negative one, which can be 100% of them, and that isn't added. The few drawn atoms leave the zero of the shifts with a hole unsure by about 0.04 eV, or 8% of a shift of 0.5 eV. In five defects' cells, a cutoff of 600 eV or four k-points moved r²SCAN's shifts by at most 0.01 eV, or 2% of their mean size. Between gases, such shifts were within about 5% of those of PySCF with all electrons, though each metal had only two or three gases. No larger cell was tried, and no second code has repeated a film.", "lab_check": "Against hydroxyls' measured O 1s shifts in eight crystalline hydroxides and oxyhydroxides, r²SCAN's were 14% (0.16 eV) off on average, mostly too small, which passes our bar of 25%. LAK's and HSE06's were 12% off. In amorphous InGaZnO₄, ZnGa₂O₄ and ZnAl₂O₄, seven separations of O 1s from a metal's line, less the same in that metal's own oxide, were 92% (0.23 eV) off in r²SCAN, which misses that bar, though the sources themselves scatter by 0.1 to 0.3 eV. The shifts of metal–metal bonds in GaSe and InSe had the right sign and were 33% too small, but are too few for a test. No shift at a vacancy or a hydride was checked.", "series": "XPS shifts: perfect cells of amorphous Ga–Zn oxide (Ga:Zn = 1:1)", "cell": {"name": "cell 5", "atoms": "Ga36 Zn36 O90", "side_Å": 12.7, "film's_density_g/cm³": 5.17}, "atoms": [{"line": "Ga 2p of atom 26", "neighbours": "O at 1.82, 1.82, 1.84 and 1.89 Å; nearest metal Ga at 3.03 Å", "initial-state_shift_in_r²SCAN_eV": 0.05, "shift_with_the_hole_eV": {"r²SCAN": 0.06, "LAK": 0.06, "HSE06": 0.07}}, {"line": "Ga 2p of atom 30", "neighbours": "O at 1.83, 1.83, 1.84 and 1.85 Å; nearest metal Ga at 3.02 Å", "initial-state_shift_in_r²SCAN_eV": -0.26, "shift_with_the_hole_eV": {"r²SCAN": -0.26, "LAK": -0.27, "HSE06": -0.27}}, {"line": "Zn 2p of atom 48", "neighbours": "O at 1.95, 1.96, 2.00 and 2.05 Å; nearest metal Zn at 3.04 Å", "initial-state_shift_in_r²SCAN_eV": -0.15, "shift_with_the_hole_eV": {"r²SCAN": -0.1, "LAK": -0.09, "HSE06": -0.12}}, {"line": "Zn 2p of atom 70", "neighbours": "O at 1.90, 1.91 and 1.94 Å; nearest metal Zn at 2.83 Å", "initial-state_shift_in_r²SCAN_eV": 0.76, "shift_with_the_hole_eV": {"r²SCAN": 0.71, "LAK": 0.71, "HSE06": 0.73}}, {"line": "O 1s of atom 91", "neighbours_(and_how_many_O_each_metal_has)": "Ga at 1.89 Å (4 O), Ga at 1.89 Å (4 O), Zn at 2.09 Å (5 O), Zn at 2.16 Å (4 O)", "initial-state_shift_in_r²SCAN_eV": 0.54, "shift_with_the_hole_eV": {"r²SCAN": 0.45, "LAK": 0.45, "HSE06": 0.48}}, {"line": "O 1s of atom 93", "neighbours_(and_how_many_O_each_metal_has)": "Zn at 1.90 Å (5 O), Zn at 1.94 Å (4 O), Zn at 1.95 Å (4 O)", "initial-state_shift_in_r²SCAN_eV": -0.51, "shift_with_the_hole_eV": {"r²SCAN": -0.82, "LAK": -0.84, "HSE06": -0.87}}, {"line": "O 1s of atom 115", "neighbours_(and_how_many_O_each_metal_has)": "Ga at 1.81 Å (4 O), Ga at 1.82 Å (4 O), Zn at 2.03 Å (5 O)", "initial-state_shift_in_r²SCAN_eV": -0.14, "shift_with_the_hole_eV": {"r²SCAN": 0.0, "LAK": 0.0, "HSE06": 0.01}}, {"line": "O 1s of atom 118", "neighbours_(and_how_many_O_each_metal_has)": "Ga at 1.85 Å (4 O), Ga at 1.96 Å (5 O), Zn at 2.01 Å (4 O), Ga at 2.18 Å (5 O)", "initial-state_shift_in_r²SCAN_eV": 0.33, "shift_with_the_hole_eV": {"r²SCAN": 0.24, "LAK": 0.24, "HSE06": 0.26}}, {"line": "O 1s of atom 128", "neighbours_(and_how_many_O_each_metal_has)": "Ga at 1.80 Å (4 O), Ga at 1.84 Å (4 O), Zn at 1.96 Å (4 O)", "initial-state_shift_in_r²SCAN_eV": -0.23, "shift_with_the_hole_eV": {"r²SCAN": -0.09, "LAK": -0.09, "HSE06": -0.08}}, {"line": "O 1s of atom 144", "neighbours_(and_how_many_O_each_metal_has)": "Ga at 1.85 Å (5 O), Ga at 1.97 Å (5 O), Zn at 2.00 Å (5 O)", "initial-state_shift_in_r²SCAN_eV": -0.63, "shift_with_the_hole_eV": {"r²SCAN": -0.76, "LAK": -0.75, "HSE06": -0.78}}, {"line": "O 1s of atom 145", "neighbours_(and_how_many_O_each_metal_has)": "Ga at 1.82 Å (4 O), Ga at 1.83 Å (4 O), Zn at 1.93 Å (4 O)", "initial-state_shift_in_r²SCAN_eV": 0.09, "shift_with_the_hole_eV": {"r²SCAN": 0.26, "LAK": 0.26, "HSE06": 0.26}}, {"line": "O 1s of atom 154", "neighbours_(and_how_many_O_each_metal_has)": "Ga at 1.83 Å (4 O), Ga at 1.83 Å (4 O), Zn at 1.95 Å (4 O)", "initial-state_shift_in_r²SCAN_eV": 0.07, "shift_with_the_hole_eV": {"r²SCAN": 0.22, "LAK": 0.25, "HSE06": 0.24}}], "initial-state_shifts_of_all_its_atoms_in_r²SCAN_eV": {"Ga": {"atoms": 36, "standard_deviation": 0.25, "least": -0.45, "most": 0.43, "mean_by_neighbours,_where_three_or_more_have_them": {"the 32 with 4 O": 0.0, "the 4 with 5 O": 0.01}}, "Zn": {"atoms": 36, "standard_deviation": 0.29, "least": -0.51, "most": 0.76, "mean_by_neighbours,_where_three_or_more_have_them": {"the 3 with 3 O": 0.64, "the 26 with 4 O": -0.06, "the 6 with 5 O": -0.03}}, "O": {"atoms": 90, "standard_deviation": 0.36, "least": -0.73, "most": 1.25, "mean_by_neighbours,_where_three_or_more_have_them": {"the 35 with Ga2Zn": -0.03, "the 9 with Ga2Zn2": 0.31, "the 6 with Ga3": 0.46, "the 21 with GaZn2": -0.29, "the 15 with GaZn3": 0.06}}}, "mean_binding_energy_of_O_1s_less_a_metal_line's,_less_the_same_in_its_crystalline_oxide_eV": {"Ga 2p, against β-Ga₂O₃": {"r²SCAN": -0.13, "LAK": -0.08, "HSE06": -0.14}, "Zn 2p, against ZnO": {"r²SCAN": -0.14, "LAK": -0.12, "HSE06": -0.13}}, "mean_seconds_for_one_hole_on_16_vCPUs,_with_the_last_two_starting_from_r²SCAN's_orbitals": {"the start in PBEsol": 232, "r²SCAN": 274, "LAK": 318, "HSE06": 2593}, "run_times": ["r²SCAN ground state, with core levels and field gradients, in VASP (162 atoms): 818 s on 16 vCPUs (AMD EPYC).", "single points with a core hole in r²SCAN, then LAK, then HSE06, in VASP, 12 runs (162 atoms): 2,813 to 4,230 s each on 16 vCPUs (AMD EPYC, Intel Xeon).", "LAK ground state, with core levels and field gradients, in VASP (162 atoms): 539 s on 16 vCPUs (Intel Xeon).", "HSE06 ground state, with core levels and field gradients, in VASP (162 atoms): 2,581 s on 16 vCPUs (Intel Xeon)."]}